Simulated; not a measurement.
{"formula": "Ag2GaAl3", "space_group": "P6_3/mmc", "property": "relaxed structure and formation energy", "method": {"name": "r²SCAN", "program": "dft", "known_error": "On alloys and other crystals with few anions or none in our tests, it missed measured formation enthalpies by 0.05 eV per atom and volumes by 1.5% on average. Its competing phases and elements may have used any of our builds. Put on one zero, their energies agreed within 0.13 meV per atom in nine of ten, but about one magnetic run in fifty ended in another state."}, "notes": ["A learned potential took the relaxation's first steps, and DFT finished it. No distortion of lower symmetry was looked for, except any that an order of spins or orbitals brings, so the crystal may be unstable against one.", "The hull is built from a list of measured and predicted phases of these elements, in the same method. Most of those were relaxed by a learned potential and then loosely by DFT, which in a few left the potential's cell as it was.", "In our tests the cohesive energies of 22 transition metals missed by 0.4 eV per atom on average, and a compound carries its elements' errors in proportion.", "The states at the Fermi level are averaged over about 0.1 eV.", "A label such as Al1 counts that element's sites, in the structure's order.", "The formation energy is relative to fcc Ag, α-Ga and fcc Al.", "Our list of phases has no other structure of this formula, so none was compared."], "structure": {"cell": {"a": 2.96, "c": 26.093}, "sites": [["Ag", "4f", "1/3", "2/3", 0.0838], ["Ga", "2b", 0, 0, 0.25], ["Al", "2a", 0, 0, 0], ["Al", "4f", "1/3", "2/3", 0.6671]], "relaxed_in": "r²SCAN", "before_relaxation": {"source": "a calculated one from the Alexandria database", "space_group": "P6_3/mmc", "cell": {"a": 3.032, "c": 25.878}, "sites": [["Ag", "4f", "1/3", "2/3", 0.0837], ["Ga", "2b", 0, 0, 0.25], ["Al", "2a", 0, 0, 0], ["Al", "4f", "1/3", "2/3", 0.6669]]}}, "values": {"formation_energy_eV_per_atom": 0.019, "energy_above_hull_meV_per_atom": 47, "cohesive_energy_eV_per_atom": 3.21, "band_gap_eV": 0.0, "states_at_fermi_level_per_eV_per_atom": 0.26, "unenhanced_sommerfeld_coefficient_mJ_per_K2_per_mol_of_atoms": 0.62, "density_g_per_cm3": 6.15, "volume_Å3_per_atom": 16.5, "magnetic_order": "none", "dimensions_of_bonding": 3, "is_polar": false, "nearest_neighbours_Å": {"Ag–Al": 2.76, "Ga–Al": 2.76}, "neighbours": {"Ag": "6 Al (3 at 2.76 and 3 at 2.78 Å) and 6 Ag at 2.96 Å [cuboctahedron]", "Ga": "6 Al at 2.76 Å and 6 Ga at 2.96 Å [anticuboctahedron]", "Al1": "6 Ag at 2.78 Å and 6 Al at 2.96 Å [cuboctahedron]", "Al2": "3 Ga at 2.76 Å, 3 Ag at 2.76 Å and 6 Al at 2.96 Å [cuboctahedron]"}, "lowest_mixture_of_other_formulas": [{"formula": "AgAl", "space_group": "Pmmn", "share_of_atoms": 0.667, "formation_energy_eV_per_atom": -0.043, "structure_is_from": "Alexandria"}, {"formula": "Al", "share_of_atoms": 0.167}, {"formula": "Ga", "share_of_atoms": 0.167}], "energy_above_that_mixture_meV_per_atom": 47}, "notes_on_the_results": {"notes": ["No lower state came from starting with parallel spins."]}, "run_times": {"relaxation_and_ground_state": ["The learned potential PET-MAD, first guess at the structure, which DFT may not use (12 atoms): 11 s on 4 vCPUs (AMD EPYC).", "r²SCAN single point, 5 runs (12 atoms): from 12 s (288 k-points, light settings) to 22 s (578 k-points) on 4 vCPUs (AMD EPYC), summing to 83 s.", "r²SCAN relaxation, 2 runs (12 atoms): 10 s (578 k-points, 5 steps) and 17 s (338 k-points, 14 steps) on 16 vCPUs (AMD EPYC).", "r²SCAN single point with band energies (12 atoms, 338 k-points, bands at 122 k-points): 8 s on 16 vCPUs (AMD EPYC).", "Together these used 16 vCPU-minutes."]}}